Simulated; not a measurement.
{"formula": "RbCoRhSe3", "space_group": "P2_1/m", "property": "magnetic ground state among collinear orders", "method": {"name": "r²SCAN", "program": "dft", "known_error": "On insulators without a U in our tests, it told rightly whether a magnet has a net moment or is an antiferromagnet in 124 of 135, missed measured ordered moments by 0.4 μB on average, and gave an order to 9 of 22 that really have none. Its competing phases and elements may have used any of our builds. Put on one zero, their energies agreed within 0.13 meV per atom in nine of ten, but about one magnetic run in fifty ended in another state."}, "notes": ["The moments are spins alone, and a site's is that within a sphere whose radius is about 0.4 of its atom's shortest bond.", "A label such as Se1 counts that element's sites, in the structure's order.", "r²SCAN's large moments can open a gap in a chalcogenide or pnictide of Fe, Co or Ni that is really a metal, as FeSe is, though a real gap may also be over twice as wide."], "caution": "Some of these results are doubtful; see the notes after them.", "structure": {"cell": {"a": 8.679, "b": 3.802, "c": 9.746, "beta": 115.28}, "sites": [["Rb", "2e", 0.2341, 0.25, 0.255], ["Co", "2e", 0.0826, 0.25, 0.5983], ["Rh", "2e", 0.6729, 0.25, 0.1526], ["Se", "2e", 0.1327, 0.25, 0.8561], ["Se", "2e", 0.525, 0.25, 0.8723], ["Se", "2e", 0.7718, 0.25, 0.4436]], "relaxed_in": "r²SCAN", "starting_structure": "a calculated one from the Alexandria database"}, "values": {"magnetic_order": "antiferromagnetic", "kind_of_order_is_decided_in_this_method": true, "net_moment_μB_per_formula_unit": 0.0, "site_moments_μB": {"Co": [2.18, -2.18], "Se1": [0.09, -0.09], "Se3": [0.04, -0.04]}, "list_of_orders": [{"order": "the ground state's order (spins opposed in half of the Co–Co pairs at 2.61 Å, half at 8.30 Å and half at 8.56 Å)", "energy_meV_per_magnetic_atom": -47}, {"order": "spins opposed in none of the Co–Co pairs at 2.61 Å, none at 8.30 Å and all at 8.56 Å", "energy_meV_per_magnetic_atom": -0.4}, {"order": "parallel spins", "energy_meV_per_magnetic_atom": 0}, {"order": "spins opposed in none of the Co–Co pairs at 2.61 Å, all at 8.30 Å and none at 8.56 Å", "energy_meV_per_magnetic_atom": 0.3}, {"order": "spins opposed in all of the Co–Co pairs at 2.61 Å, all at 8.30 Å and all at 8.56 Å", "energy_meV_per_magnetic_atom": 10.4}]}, "ground_state": {"method": "r²SCAN", "program": "dft", "energy_above_hull_meV_per_atom": 5}, "notes_on_the_results": {"notes": ["By their coarse meshes of k-points, the list's energies can be several meV off.", "Spins are opposed in half of the Co–Co pairs at 2.64 Å and in all at 3.80 Å. The spins form alternating (012) layers, 2.9 Å apart.", "This is the lowest state found from ten collinear starts. The list's distances and energies, per Co, are from rougher runs with fewer k-points, on the structure relaxed from parallel spins. With the two compared states relaxed and with the full k-points, this state lies 71 meV per Co below parallel spins. The list leaves out further states, from +0.4 up. In the list, the states at −0.4, 0 and +0.3 are metals.", "In its magnetic order, a distortion strains the crystal by up to 1.2% and shifts atoms by up to 0.08 Å, which is averaged out in the structure that is given."]}}